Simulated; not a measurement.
{"formula": "RbInVCl6", "space_group": "P-31c", "property": "effective masses", "method": {"name": "r²SCAN+U+rVV10 without spin–orbit coupling or phonons, as the bare bands' conductivity masses, averaged over each edge's carriers at 300 K", "program": "The DFT code and BoltzTraP2 26.3.1"}, "notes": ["A carrier's mass is the harmonic mean over directions.", "The distance to the next band is the least at one k-point, among the states within 0.1 eV of the edge.", "The masses are averaged over magnetic domains.", "Spin–orbit coupling on its heavy atoms can change the masses markedly.", "The moments are held in their order, which a real crystal may have lost at 300 K. Another order, even of nearly the same energy, can halve or double a heavy mass.", "Values are capped at 50 mₑ. A heavier mass is only rough, and the interpolation's noise can make it far too light.", "These masses can depend strongly on the U, and with the same U two codes differed by a quarter in one of our tests. Real carriers in such a crystal may hop as small polarons, which are left out.", "The remaining notes are on the crystal's structure and ground state.", "In our tests on five chlorides and bromides, the gap in r²SCAN with a U was up to 1.5 eV too narrow.", "r²SCAN+U+rVV10 can choose the wrong magnetic order, or give one to a crystal that really has none."], "caution": "Some of these results are doubtful; see the notes after them.", "values": {"electron_mass_mₑ": 1.2, "electron_masses_by_direction_mₑ": {"in the ab plane": 1.1, "along c": 1.6}, "electron_density_of_states_mass_mₑ": 1.1, "effective_density_of_conduction_states_at_300_K_per_cm3": 2.8e+19, "distance_to_the_next_conduction_band_of_its_spin_eV": 0.03, "hole_mass_mₑ": "over 50", "hole_masses_by_direction_mₑ": {"in the ab plane": 37, "along c": "over 50"}, "hole_density_of_states_mass_mₑ": 20, "effective_density_of_valence_states_at_300_K_per_cm3": 2.2e+21, "distance_to_the_next_valence_band_of_its_spin_eV": 0.0}, "structure": {"cell": {"a": 6.488, "c": 14.495}, "sites": [["Rb", "2b", 0, 0, 0], ["In", "2c", "1/3", "2/3", 0.25], ["V", "2d", "2/3", "1/3", 0.25], ["Cl", "12i", 0.0048, 0.3681, 0.6515]], "relaxed_in": "r²SCAN+U+rVV10 (U = 1 eV on V)", "starting_structure": "a calculated one from the Alexandria database"}, "ground_state": {"method": "r²SCAN+U+rVV10", "program": "dft", "energy_above_hull_meV_per_atom": 13, "magnetic_order": "antiferromagnetic"}, "notes_on_the_results": {"notes": ["Holes: 37.2 mₑ in the ab plane and 520 along c, with a harmonic mean of 54. Their density-of-states mass, with all bands and valleys, is 19.6 mₑ. At the edge's own wavevector, the next band of its spin lies 0.01 eV lower. Among the states within 0.1 eV of the edge, that vertical distance falls to zero.", "The magnetic cell is twice as large as the crystal's primitive cell. That folds the bands, so the next band can be the same one, brought from another wavevector."], "on_the_method": {"known_error": "We have no test on magnets or on bands as narrow as its holes', whose masses depend strongly on the functional and the U, and whose real carriers often hop as small polarons."}}, "run_times": {"this_property": ["r²SCAN+U+rVV10 single point with band energies, 5 runs (36 atoms, 48 k-points, spin-polarised): from 1.9 min (bands at 31 k-points) to 7.2 min (bands at 320 k-points) on 16 vCPUs, summing to 24 min.", "BoltzTraP2, band interpolation and Boltzmann transport (36 atoms, 20 bands, 377 irreducible k-points): 4 s on 4 vCPUs (Intel Xeon).", "Together these used 6.3 vCPU-hours."]}}